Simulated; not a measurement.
{"formula": "Ba6RhPtAg2", "space_group": "P2_1/c", "property": "plasma frequency and Fermi velocity", "method": {"name": "r²SCAN", "program": "The DFT code and BoltzTraP2 26.3.1", "known_error": "In our tests on 28 metals, its plasma frequencies missed the measured ones by 13% in the median and were mostly too high, most of all in the magnets Fe and FeSn, at 1.7 and 2.6 times the measured."}, "notes": ["BoltzTraP2 interpolated the bands from 1504 irreducible k-points. The sums over the Fermi surface are at 300 K, without spin–orbit coupling. The plasma frequency is Drude's, unscreened. All electrons are taken to have one mean free path λ, which isn't calculated. Correlations that make electrons heavier are left out."], "values": {"plasma_frequency_eV": 1.69, "rms_fermi_velocity_1e5_m_per_s": 2.45, "resistivity_times_mean_free_path_1e-16_ohm_m2": 44.6, "lowest_plasma_frequency_eV": 1.46, "highest_plasma_frequency_eV": 1.91, "resistivity_times_mean_free_path_along_best_axis_1e-16_ohm_m2": 34.8, "resistivity_times_mean_free_path_along_worst_axis_1e-16_ohm_m2": 54.5}, "structure": {"cell": {"a": 7.848, "b": 8.693, "c": 14.012, "beta": 123.72}, "sites": [["Ba", "4e", 0.1229, 0.0365, 0.2469], ["Ba", "4e", 0.2338, 0.6899, 0.0594], ["Ba", "4e", 0.3784, 0.1824, 0.0589], ["Rh", "2a", 0, 0, 0], ["Pt", "2d", 0.5, 0, 0.5], ["Ag", "4e", 0.2964, 0.1011, 0.7502]], "relaxed_in": "r²SCAN", "starting_structure": "a calculated one from the Alexandria database"}, "ground_state": {"method": "r²SCAN", "program": "dft", "energy_above_hull_meV_per_atom": 29, "magnetic_order": "none"}, "notes_on_the_results": {"notes": ["The plasma frequency is 1.91 eV at 14° from the normal to the ab plane, 1.68 at 14° from a and 1.46 along b, with a root mean square of 1.69. On their own k-mesh, these sums have 0.73 states per eV and atom at the Fermi level.", "The resistivity times λ is 34.8 × 10⁻¹⁶ Ω m² at 11° from the normal to the ab plane, 49.4 at 11° from a and 54.5 along b, with a harmonic mean of 44.6."]}, "run_times": {"this_property": ["r²SCAN single point with band energies, 11 runs (20 atoms, 60 k-points): from 37 s (bands at 33 k-points) to 3.0 min (bands at 320 k-points) on 16 vCPUs (Intel Xeon), summing to 23 min.", "BoltzTraP2, band interpolation and Boltzmann transport, 5 runs (20 atoms, 10 bands): from 2 s (33 irreducible k-points) to 12 s (1,504 irreducible k-points) on 4 vCPUs (Intel Xeon), summing to 22 s.", "Together these used 6.1 vCPU-hours."]}}